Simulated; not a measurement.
{"property": "capture of carriers at a defect's level", "host": "monoclinic HfO₂", "formula": "HfO2", "space_group": "P2_1/c", "defect": "Zr on a site of Hf next to an interstitial F", "symbol": "Zr_Hf–F_i", "level": "(+1/0)", "method": "Every value is calculated by DFT, and not measured, in our plane-wave PAW DFT code. Each is under its method's name: the screened hybrid HSE06; DD-r²SCAN, which is r²SCAN with a share of 1/ε∞ = 0.22 of unscreened exact exchange; the middle-range hybrid HISS; or plain r²SCAN, whose gap is too narrow. The cell has 144 sites, on r²SCAN's lattice, with one mean-value k-point and smooth cutoffs centred on 510 eV (HSE06 and HISS) and 570 eV (DD-r²SCAN and r²SCAN). Each charge's start came from a search of many sites, shapes and spins in r²SCAN and HSE06, on an earlier build. HSE06 relaxed those starts. To find two states that a downhill path joins, one charge's structure is then given the other charge and relaxed. Each method relaxed both states at those spins, and followed each along the line through the minima, with closed shells kept unpolarised. Lower electronic states were searched for at both minima's structures, and not at the other points. The points take a looser SCF tolerance than the default, which moved a test's energy by under 0.2 meV. Where the carrier leaves its orbital on the defect, the difference of the two curves is extended as a straight line. Levels have Kumagai and Oba's correction (Phys. Rev. B 89, 195205), and count from that method's own band edges. The ions beyond the cell are added, as a second vibration that a point charge displaces, to the relaxation energies, Huang–Rhys factors, light, barriers and cross-sections. Cross-sections follow Alkauskas, Yan and Van de Walle (Phys. Rev. B 90, 075202), on each method's anharmonic curves. All take HSE06's electron–phonon coupling with the bands within 26 meV of the edge, uncorrected for the cell's charge, and a point charge's Sommerfeld factor at HSE06's harmonic mean mass. That analysis is by our own code. There is no spin–orbit coupling, dispersion term, vibrational entropy or narrowing of the gap by vibrations.", "lab_check": {"result": "This kind missed most of the marks that were set before it was compared with measurements. Only its levels passed. The figures are HSE06's, mostly for Si, Ge and GaN, and no gate oxide or silicon nitride was checked.", "levels": "Passed in HSE06 and DD-r²SCAN, and missed in the other two. 55 of 57 were found, and missed by 0.13 eV on average (10% of the gap), and by up to 0.67. DD-r²SCAN's missed by 0.13, HISS's by 0.18 and r²SCAN's by 0.28. Differences within a host missed by 0.14 eV, which is 90% of their mean size, though those over 0.2 eV had the right sign in 93% of pairs. The only three in oxides (Ga₂O₃ and ZnO) were all about 0.4 eV too shallow (34 to 71% of their depth). HSE06's gaps of GaN and AlN are 8% too narrow, and the other hybrids' 5 to 16% too wide. Oxides' gaps may be further off.", "relaxation_energies": "Missed. 20 were too large by 0.17 eV on average (53% of the measured mean), as an offset and not a factor, and the other hybrids' were larger still. In GaN about 0.07 eV of that comes from how the measured ones are defined. Changes within a host were good to 28%, and those over 0.1 eV had the right sign in 96% of pairs. Ten phonon energies were 37% too low, largely as they leave out the ions beyond the cell.", "light": "Missed. All 16 energies were too low, by 0.45 eV on average (17%; DD-r²SCAN's missed by 12% and HISS's by 11%) and by up to 1.3 in ZnO, though changes over 0.2 eV within a host all had the right sign. Ten widths in GaN were within 11% on average, but their order was unreliable.", "cross_sections": "Missed badly. 30 of 44 got a value. The 16 that release under three times their relaxation energy were off by a median factor of 10, and by up to 10⁵. The other 14 were off by a median factor of about 6,000, and by up to 10¹⁰ or more, nearly all too low, as were all 7 at attractive centres.", "barriers": "Missed. The cross-sections' own had a value for only 11, which missed by 0.02 eV on average, or as much as their size. Of the 16 classical barriers on the curves, 8 were under 0.1 eV, and the rest were 0.12 to 2.3 eV. So a high barrier or a small cross-section here doesn't show that the real capture is slow."}, "known_error": "A random sample, of 69 levels of 25 defects, was repeated in HSE06 in a cell about twice as large, at one k-point. In gaps over 2 eV the levels moved by 0.3% of the gap on average, the relaxation energies by 1.5% of their mean and the barriers by 5% of theirs. In narrower gaps those were 1.3%, 7% and 27%, the last mostly in a few cases. Cross-sections typically moved under twofold, but at worst by over 10⁵ (in Ge). By the later, fuller set of those repeats, about one in nine distances between the minima, and one in seven Huang–Rhys factors, moved by 10% or more. Searching 26 crossings in all coordinates changed their barriers by about 20% of their mean, and lowered 5 by over 0.1 eV. In a small cell, VASP's HSE06 repeated 172 sums of the two relaxation energies to 0.3% of their mean in the wider gaps, and to 0.5% in the narrower. In one more it ended in another electronic state, and was 55% higher. A barrier that rests on an extended curve is rough. Searching 61 defects again, with three times the random moves, found a lower state at 7 of their 183 stable charges (4%).", "definitions": "Q is the mass-weighted distance along the straight line from the higher charge's minimum (x = 0) to the lower's (x = 1). A charge's relaxation energy is its energy at the other's structure above its own minimum. Its phonon energy is from the cell's curvature along Q about that minimum, and its Huang–Rhys factor counts the phonons in its relaxation. A barrier on the curves is the least classical energy at which the two states meet, with the carrier at its band's edge. Tunnelling or a crossing off the line can make a real activation energy far lower, and a repulsive centre's field adds to it. Marcus's is (released − λ)²/4λ, for the mean relaxation energy λ, where the two are within twofold. A capture is inverted if it releases more than the final charge's relaxation energy. Light's energies are vertical ones, between the level and that band's edge. They're given where they lie in the gap and both charges keep the carrier on the defect, and don't show that it glows. A width is at half height, for a Gaussian. It takes one vibration along the line for all those in the cell, and so is narrower than they would give wherever soft and stiff ones both take part. A cross-section is for direct capture by many phonons alone, into one final structure, and is the coefficient over √(3kT/m), with the density-of-states mass. It leaves out capture through excited or hydrogen-like states, other vibrations, Auger capture and light, so a real one can be far larger. The carrier is taken to be in its band, though many oxides trap holes by themselves. A host's atom between the sites, with an empty site beside it, has sometimes just swung aside by about 1 Å, with its bonds whole. A small v is a vacancy.", "notes_with_values_in_HSE06_unless_they_name_another_method": ["In this host HSE06 traps a hole with no defect, about 0.11 eV from its band's edge. So a defect binds one only by as much as its level is deeper than that.", "Some of these results are doubtful; see the notes after them."], "band_gap_eV": {"HSE06": 5.72, "DD-r²SCAN": 6.58, "HISS": 6.58, "r²SCAN": 4.59}, "level_above_valence_band_eV": {"HSE06": 0.31, "DD-r²SCAN": 0.79, "HISS": 0.81}, "distance_between_the_minima_u½Å": {"HSE06": 3.35, "DD-r²SCAN": 3.55, "HISS": 3.68}, "longest_move_of_an_atom_Å": {"HSE06": 0.15, "DD-r²SCAN": 0.16, "HISS": 0.16}, "part_of_each_relaxation_energy_from_ions_beyond_the_cell_eV": 0.28, "states": [{"charge": 1, "net_spin_μB": 2, "structure_in_HSE06": "One O lies between the sites, with 5 O at 2.08 to 2.69 Å, 2 Hf at 2.14 to 2.20 Å, 1 F at 2.29 Å and 1 Zr at 2.40 Å. One F lies 0.81 Å from a 3-fold site of O, with 2 Hf at 2.20 to 2.24 Å, 1 Zr at 2.27 Å and 6 O at 2.29 to 2.57 Å. One Zr lies on a 7-fold site of Hf, with 7 O at 2.03 to 2.40 Å and 1 F at 2.27 Å.", "relaxation_is_a_rough_one_from_an_extended_curve_in": "HSE06, DD-r²SCAN and HISS", "relaxation_energy_eV": {"HSE06": 1.12, "DD-r²SCAN": 1.2, "HISS": 1.31}, "phonon_energy_meV": {"HSE06": 24, "DD-r²SCAN": 25, "HISS": 26}, "Huang_Rhys_factor": {"HSE06": 38.0, "DD-r²SCAN": 40.0, "HISS": 43.0}}, {"charge": 0, "net_spin_μB": 1, "structure_in_HSE06": "One O lies between the sites, with 5 O at 2.07 to 2.66 Å, 2 Hf at 2.17 to 2.20 Å, 1 F at 2.29 Å and 1 Zr at 2.38 Å. One F lies 0.84 Å from a 3-fold site of O, with 2 Hf at 2.19 to 2.26 Å, 1 Zr at 2.27 Å and 6 O at 2.29 to 2.58 Å. One Zr lies on a 7-fold site of Hf, with 7 O at 2.03 to 2.38 Å and 1 F at 2.27 Å.", "relaxation_energy_eV": {"HSE06": 1.23, "DD-r²SCAN": 1.34, "HISS": 1.43}, "phonon_energy_meV": {"HSE06": 28, "DD-r²SCAN": 27, "HISS": 28}, "Huang_Rhys_factor": {"HSE06": 38.0, "DD-r²SCAN": 42.0, "HISS": 45.0}}], "electron_capture": {"reaction": "Zr_Hf–F_i(+1) + e⁻ → Zr_Hf–F_i(0)", "centre": "attractive", "energy_released_eV": {"HSE06": 5.41, "DD-r²SCAN": 5.79, "HISS": 5.76}, "barrier_rests_on_an_extended_curve_in": "HSE06, DD-r²SCAN and HISS", "barrier_on_the_curves_eV": {"HSE06": "over 2.5", "DD-r²SCAN": "over 2.5", "HISS": "over 2.5"}, "Marcus's_barrier_eV": {"HSE06": "over 2.5", "DD-r²SCAN": "over 2.5", "HISS": "over 2.5"}, "emitted_light_eV": {"HSE06": 4.18, "DD-r²SCAN": 4.45, "HISS": 4.33}, "its_width_at_0_K_eV": {"HSE06": 0.52, "DD-r²SCAN": 0.53, "HISS": 0.54}, "doubts_on_the_cross_section": "In HSE06 the capture releases over three times its relaxation energy, where one vibration gives far too little, and other routes usually take over. The coupling along the line is very weak, as it is where symmetry forbids it, so other vibrations, or a band just past the edge, may carry the capture. An attractive centre often captures much faster through its hydrogen-like states.", "direct_multiphonon_cross_section_at_300_K_cm²": {"HSE06": "under 1e-24", "DD-r²SCAN": "under 1e-24", "HISS": "under 1e-24"}, "in_HSE06": {"coupling_eV_per_u½Å": 0.0032, "coupling_taken_at": "Zr_Hf–F_i(+1)", "Sommerfeld_factor_at_300_K": 10.0}}, "hole_capture": {"reaction": "Zr_Hf–F_i(0) + h⁺ → Zr_Hf–F_i(+1)", "centre": "neutral", "energy_released_eV": {"HSE06": 0.31, "DD-r²SCAN": 0.79, "HISS": 0.81}, "barrier_rests_on_an_extended_curve_in": "HSE06, DD-r²SCAN and HISS", "barrier_on_the_curves_eV": {"DD-r²SCAN": 0.04, "HISS": 0.05}, "Marcus's_barrier_eV": {"HSE06": 0.16, "DD-r²SCAN": 0.04, "HISS": 0.06}, "absorbed_light_that_frees_the_carrier_eV": {"HSE06": 1.54, "DD-r²SCAN": 2.13, "HISS": 2.25}, "doubts_on_the_cross_section": "A value over 1.4e-14 cm² passes what s-wave scattering allows at 300 K, so it only shows that the capture is very fast.", "direct_multiphonon_cross_section_at_300_K_cm²": {"HSE06": 3.8e-16, "DD-r²SCAN": 3.6e-14, "HISS": 2.1e-14}, "its_range_among_the_hybrids_in_decades": 2.0, "in_HSE06": {"coupling_eV_per_u½Å": 0.058, "coupling_taken_at": "Zr_Hf–F_i(+1)", "Sommerfeld_factor_at_300_K": 1.0, "coefficient_at_300_K_cm³_per_s": 2.5e-09, "cross_section_cm²": {"150 K": 3e-17, "450 K": 1.2e-15}, "its_activation_energy_near_300_K_eV": 0.08}}, "agreement_between_methods": {"the_level_lies": {"in the gap's lower half": "HSE06, DD-r²SCAN and HISS"}, "the_lower_barrier_on_the_curves_is": {"the hole's": "HSE06, DD-r²SCAN and HISS"}, "the_electron's_capture_is": {"inverted": "HSE06, DD-r²SCAN and HISS"}, "the_hole's_capture_is": {"not inverted": "HSE06, DD-r²SCAN and HISS"}, "range_of_λ_among_the_hybrids_as_percent_of_its_mean": 15}, "atoms_in_HSE06": {"orbital_that_takes_the_carrier": "By Löwdin's projections at x = 0.25 and one k-point, which can make like atoms differ, it has 64% on O10 (mostly p), 6% on O13 (mostly p) and 6% on O3 (mostly p), and 20% on the half of the atoms that is furthest from the defect.", "bonds_and_near_distances_that_change_most_Å_from_+1_to_0": ["O10–Hf5 2.195 → 2.039", "O3–O10 2.52 → 2.67", "O11–Hf5 2.141 → 2.283", "Hf4–O10 2.150 → 2.041", "Hf2–O3 2.271 → 2.169", "O12–Hf4 2.084 → 2.169", "O10–Hf1 2.258 → 2.175"], "columns": "atom | place at x = 0, in Å from the defect's middle | move to x = 1, in Å | moments at x = 0 and 1, in μB | Bader charges likewise", "nearest_atoms": ["O1 | -0.88 0.09 1.04 | -0.02 0.03 -0.04 | 0.59 0.59 | -0.96 -0.96", "F1 | -0.23 -0.85 -0.94 | 0.02 -0.03 -0.01 | 0.01 0.00 | -0.81 -0.81", "Zr1 | 1.11 0.77 -0.10 | -0.01 0.00 0.00 | 0.01 0.01 | 2.76 2.75", "O2 | 0.05 2.39 0.49 | 0.01 0.01 0.00 | 0.03 0.03 | -1.32 -1.32", "O3 | -1.11 -1.39 2.49 | 0.01 -0.02 -0.12 | 0.42 0.34 | -1.11 -1.15", "O4 | 0.36 1.41 -1.99 | 0.00 0.00 0.00 | 0.00 0.00 | -1.35 -1.35", "O5 | 1.83 -0.72 1.23 | -0.01 0.00 0.00 | 0.00 0.00 | -1.40 -1.40", "Hf1 | -2.11 0.44 2.76 | 0.02 -0.04 0.04 | 0.00 0.00 | 2.77 2.77", "O6 | 2.69 1.88 -1.13 | 0.00 0.00 0.00 | 0.00 0.00 | -1.40 -1.40", "Hf2 | -1.73 -1.81 0.35 | 0.01 0.00 -0.01 | 0.00 0.00 | 2.79 2.79", "O7 | 2.28 1.81 1.46 | 0.00 0.00 0.00 | 0.00 0.00 | -1.40 -1.40", "Hf3 | -1.32 0.36 -2.48 | 0.00 0.00 0.00 | 0.00 0.00 | 2.78 2.77", "O8 | 2.30 -0.76 -1.39 | 0.00 0.00 -0.01 | 0.00 0.00 | -1.40 -1.40", "O9 | -0.05 -1.03 -3.28 | -0.01 -0.01 0.00 | 0.00 0.00 | -1.34 -1.34", "O10 | -1.34 -0.30 4.75 | -0.07 0.04 0.01 | 0.73 0.00 | -0.87 -1.36", "Hf4 | 0.45 0.86 5.05 | -0.14 -0.05 0.00 | 0.00 0.00 | 2.76 2.77", "O11 | -3.68 -3.34 6.70 | 0.00 -0.01 0.00 | 0.00 0.00 | -1.41 -1.41", "O12 | 1.93 1.94 4.06 | -0.04 -0.03 0.00 | 0.00 0.00 | -1.40 -1.41", "O13 | -0.89 2.20 5.78 | 0.03 0.11 -0.01 | 0.06 0.00 | -1.33 -1.36", "Hf5 | -2.67 -1.88 5.50 | 0.09 0.10 -0.04 | 0.01 0.00 | 2.78 2.77", "O14 | -1.82 -1.09 7.29 | -0.01 -0.04 0.06 | 0.03 0.00 | -1.35 -1.36"]}, "curves_in_HSE06": {"columns": "x | Q in u½Å | the cell's energy in eV above its own minimum, of Zr_Hf–F_i(+1) | of Zr_Hf–F_i(0). Brackets mark a point that the curve leaves out, as one charge's electrons are changing their state there or before it, and a dash one that wasn't obtained.", "points": ["-1.73 | -5.82 | 2.607 | –", "-1.28 | -4.31 | 1.406 | (4.297)", "-0.85 | -2.86 | 0.608 | 3.052", "-0.44 | -1.48 | 0.158 | 1.911", "0.00 | 0.00 | 0.000 | 0.949", "0.25 | 0.84 | 0.046 | 0.543", "0.50 | 1.68 | (0.170) | 0.245", "0.75 | 2.52 | (0.308) | 0.062", "1.00 | 3.35 | (0.350) | 0.000", "1.38 | 4.61 | (0.499) | 0.148", "1.75 | 5.88 | (0.939) | 0.612", "2.12 | 7.13 | (1.712) | 1.414", "2.50 | 8.40 | (2.883) | 2.617"]}, "host_crystal": {"primitive_cell_Å": ["5.1136 0.0000 -0.0068", "0.0000 5.1816 0.0000", "-0.8647 0.0000 5.2237"], "supercell_matrix": [[-1, 2, -1], [1, 2, 1], [2, -1, -1]], "nearest_image_Å": 12.4, "means_over_directions_in_r²SCAN": {"optical_permittivity": 4.55, "static_permittivity": 17.6, "mean_longitudinal_optical_phonon_meV": 83}, "masses_of_one_band_and_valley_in_HSE06": {"electron": {"density_of_states": 1.6, "harmonic_mean": 1.3}, "hole": {"density_of_states": 3.1, "harmonic_mean": 2.7}}}, "notes_on_the_results": {"notes_with_values_in_HSE06_unless_they_name_another_method": ["This Zr_Hf–F_i(+1) lies 0.21 eV above the lowest that was found at that charge, and so is metastable. The level between the two charges' lowest states is at 0.52 eV from the valence band's edge.", "The search for starts, in HSE06 or r²SCAN, met a state well under its own lowest Zr_Hf–F_i(+1), at this charge or another, in which the host had rearranged further or another defect had formed. That state wasn't taken as a start.", "In r²SCAN a carrier spread over the cell on relaxing, so there are no values.", "With no defect, this host traps two holes in HSE06 as an O–O bond, and this level is little deeper than that, if at all. "]}, "run_times": ["HSE06 relaxation and search for lower electronic states in our DFT code, 4 runs (145 atoms): 32 to 75 s each on one H100.", "HSE06 in our DFT code: both charges' relaxations, the points of both curves, and the searches for lower electronic states (145 atoms): 333 s on one H100.", "HSE06 relaxation of the perfect supercell, and band edges in the primitive cell, in our DFT code (144 atoms): 19 s on one H200.", "HSE06 electron–phonon couplings with the band edges in our DFT code (145 atoms): 127 s on one H100.", "DD-r²SCAN in our DFT code: both charges' relaxations, the points of both curves, and the searches for lower electronic states (145 atoms): 538 s on one H100.", "DD-r²SCAN relaxation of the perfect supercell, and band edges in the primitive cell, in our DFT code (144 atoms): 26 s on one H200.", "HISS in our DFT code: both charges' relaxations, the points of both curves, and the searches for lower electronic states (145 atoms): 464 s on one H100.", "HISS relaxation of the perfect supercell, and band edges in the primitive cell, in our DFT code (144 atoms): 49 s on one H200.", "r²SCAN in our DFT code: both charges' relaxations, the points of both curves, and the searches for lower electronic states (145 atoms): 1,978 s on 32 vCPUs (AMD EPYC 9755).", "r²SCAN relaxation of the perfect supercell, and band edges in the primitive cell, in our DFT code (144 atoms): 21 s on 32 vCPUs (AMD EPYC)."]}